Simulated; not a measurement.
{"formula": "Bi6WO12", "space_group": "R-3", "property": "point defect", "of": {"defect": "F on O's site", "site": ["O", "18f", 0.0423, 0.1704, 0.8835]}, "method": {"name": "HSE06 supercell at one k-point, with the atoms held where r²SCAN+rVV10 left them after a search in PBEsol, and corrected for its size", "program": "VASP 6.6.1, with our DFT code for the band gap and the permittivities, and pydefect 0.10.1 for the correction"}, "notes": ["Charges from +1 to −1 were calculated, in a supercell of 76 atoms whose images lie 10.4 Å apart. There, at one mean-value k-point, away from Γ, VASP relaxed eleven defect structures with PBEsol, and then, with r²SCAN+rVV10, the best at each charge that the defect held. A relaxation stops, often at its first step in the second functional, once it is predicted to gain under 4 meV more in the first or 8 meV in the second, and that gain is counted. One that runs out of steps may have up to 50 meV left. The size correction (after Kumagai and Oba) uses a static permittivity of 37 to 82 by axis. Of two sites it is on the one that is lowest at a charge of +1, by 0.02 eV in PBEsol. Its other charges were started only there, and on another site its levels may differ.", "Only the nearest neighbours are listed, so longer bonds may be left out.", "In such a compound of Bi and W, HSE06's gap may be too wide as well as too narrow, and the levels' depths err with it.", "The remaining notes are on the crystal's structure and ground state.", "Without spin–orbit coupling, a wide gap in r²SCAN+rVV10 of an oxide of Bi is typically within about 10% of the measured edge of absorption.", "With spin–orbit coupling a gap in r²SCAN+rVV10 is usually too narrow, so it needn't be nearer the real one than the gap without."], "caution": "Some of these results are doubtful; see the notes after them.", "values": {"host_band_gap_eV": 3.33, "stable_charges": null, "transition_levels": [{"charges": "+1/0", "above_valence_band_eV": null, "below_conduction_band_eV": null}]}, "structure": {"cell": {"a": 10.357, "c": 9.315}, "sites": [["Bi", "18f", 0.0474, 0.2407, 0.6582], ["W", "3a", 0, 0, 0], ["O", "18f", 0.0423, 0.1704, 0.8835], ["O", "18f", 0.0398, 0.2012, 0.3869]], "relaxed_in": "r²SCAN+rVV10", "starting_structure": "a calculated one from the Alexandria database"}, "ground_state": {"method": "r²SCAN+rVV10", "program": "our DFT code", "energy_above_hull_meV_per_atom": 16, "magnetic_order": "none"}, "notes_on_the_results": {"notes": ["VASP then ran HSE06 on two of the defect's structures and on the perfect cell, with the atoms held. Those are the states that were stable in r²SCAN or might become so, and the hybrid hasn't tested any other charge. The valence-band top is the perfect cell's highest level, moved by r²SCAN's step from its k-point to the true top, and the gap of 3.3 eV is HSE06's by our DFT code. These values leave out spin–orbit coupling, which narrows the ground state's gap by 0.53 eV.", "The study in r²SCAN has these doubts. An electron traps itself beside it by 0.29 eV, and in the perfect crystal by 0.23 eV, so the defect hardly binds it, and the energy and levels at a charge of 0 aren't counted. The hybrid ran only on its structures, so a level beside a charge of 0 isn't settled here either.", "As the Fermi level rises through the gap, the defect's charge seems to go from +1 to 0. (+1/0) isn't settled, and came out 3.07 eV above the valence-band top and 0.26 eV below the conduction-band bottom. No negative state was found to be stable in the gap (but no starting structure put a second electron into the first one's distortion).", "Counting from the valence-band top, the study from r²SCAN+rVV10's energies, in the same gap, has (+1/0) at 3.04 eV. That study's energy at a charge of 0 isn't plain r²SCAN's, whose self-interaction tends to spread a carrier. The trapped electron's energy is taken from its orbital, as calculated in the same structure without that carrier. Not all of that study's levels are settled.", "At a charge of +1, it has 1 W at 2.15 Å and 1 Bi at 2.39 Å, where O had 1 W at 1.93 Å and 1 Bi at 2.21 Å. At a charge of 0, with one unpaired electron and 80% of the atoms' spin on one W, it has 1 W at 2.14 Å and 1 Bi at 2.39 Å, where O had 1 W at 1.93 Å and 1 Bi at 2.21 Å.", "At a charge of −1 the extra electrons spread widely from each of the search's usual starting structures that settled in PBEsol, whose conduction band lies too low. So four distorted starting structures were relaxed again at a k-point where that band lies 0.13 eV higher. None gave a settled structure with those electrons localised in the gap. A DX centre isn't ruled out."], "on_the_method": {"known_error": "Twenty donors' levels were 0.13 eV from measured ones on average, but the eight deeper than 0.1 eV were 0.3 off and the worst 1.2."}}, "run_times": {"this_property": ["Our DFT code, r²SCAN single point, 2 runs (19 atoms): 6 s (54 k-points) and 16 s (162 k-points) on 4 vCPUs (Intel Xeon 6975P-C).", "Our DFT code, r²SCAN single point with band energies, 3 runs (19 atoms): from 12 s (54 k-points, bands at 40 k-points) to 15 s (54 k-points, bands at 47 k-points) on 4 vCPUs, summing to 39 s.", "Our DFT code, HSE06 single point with band energies (19 atoms, 54 k-points, bands at 3 k-points): 2.0 min on 16 vCPUs (AMD EPYC).", "Our DFT code, r²SCAN DFPT Γ-point phonons, permittivity and Born charges with their ground state (19 atoms, 4×4×4 k-mesh, further k-points of its own for the field's response): 67 s on 16 vCPUs (AMD EPYC).", "pydefect, finite-size charge corrections, 14 runs: 2 to 6 s each on 4 vCPUs (AMD EPYC), summing to 43 s.", "Its runs, timed or not, include those on the perfect crystal, and the semilocal search for the defect's structures."]}}